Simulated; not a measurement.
{"formula": "CuGaS2", "space_group": "I-42d", "property": "shifts of the vibrations at Γ with pressure", "method": {"name": "harmonic modes at Γ, from force constants by perturbation theory in r²SCAN, in cells with 2% less and more volume, with the shape and atoms relaxed", "program": "The DFT code, with our own scripts for the modes and their slopes", "known_error": "In our tests on 14 insulators without moments, half of 62 measured slopes, all under 10 cm⁻¹ per GPa, were met within 0.4, and nine in ten within 1.1."}, "notes": ["A Grüneisen parameter is −d ln ν/d ln V, and a slope is that times the frequency over the bulk modulus, both at zero pressure and 0 K.", "In our tests, two codes' Grüneisen parameters differed by up to 0.15 for lines above 170 cm⁻¹, and mostly by up to 0.4 for those from 90 to 150, and none under 90 was compared. For a line near 90 cm⁻¹ that pressure softens fast, they were −5.9 and −4.4.", "Polar modes are taken at their transverse frequencies.", "The remaining notes are on the crystal's structure and ground state.", "r²SCAN puts Cu's and Ag's filled d levels too high, so such a compound's gap is typically 0.6 to 1.1 eV too narrow, and can close."], "values": {"highest_mode_slope_cm-1_per_GPa": 6.2, "highest_mode_gruneisen_parameter": 1.47, "least_gruneisen_parameter_of_modes_from_50_cm-1": 0.0, "modes": [{"frequency_cm-1": 84, "symmetry": "E", "allowed_in": "Raman and infrared", "gruneisen_parameter": 0.0, "slope_cm-1_per_GPa": 0.0, "kinetic_energy_and_motion": "Cu 76%"}, {"frequency_cm-1": 101, "symmetry": "B2", "allowed_in": "Raman and infrared", "gruneisen_parameter": 0.8, "slope_cm-1_per_GPa": 1.0, "kinetic_energy_and_motion": "Cu 51%, Ga 38%"}, {"frequency_cm-1": 121, "symmetry": "E", "allowed_in": "Raman and infrared", "gruneisen_parameter": 0.5, "slope_cm-1_per_GPa": 0.7, "kinetic_energy_and_motion": "Ga 56%, Cu 30%"}, {"frequency_cm-1": 168, "symmetry": "E", "allowed_in": "Raman and infrared", "gruneisen_parameter": 1.9, "slope_cm-1_per_GPa": 3.6, "kinetic_energy_and_motion": "Cu 46%, Ga 43%"}, {"frequency_cm-1": 254, "symmetry": "B2", "allowed_in": "Raman and infrared", "gruneisen_parameter": 2.19, "slope_cm-1_per_GPa": 6.5, "kinetic_energy_and_motion": "S 74%, Cu 16%; stretches Cu–S"}, {"frequency_cm-1": 267, "symmetry": "E", "allowed_in": "Raman and infrared", "gruneisen_parameter": 2.18, "slope_cm-1_per_GPa": 6.8, "kinetic_energy_and_motion": "S 79%; stretches Cu–S"}, {"frequency_cm-1": 310, "symmetry": "A1", "allowed_in": "Raman", "gruneisen_parameter": 1.55, "slope_cm-1_per_GPa": 5.6, "kinetic_energy_and_motion": "S 100%"}, {"frequency_cm-1": 327, "symmetry": "E", "allowed_in": "Raman and infrared", "gruneisen_parameter": 1.55, "slope_cm-1_per_GPa": 5.9, "kinetic_energy_and_motion": "S 67%, Ga 31%; stretches Ga–S"}, {"frequency_cm-1": 353, "symmetry": "E", "allowed_in": "Raman and infrared", "gruneisen_parameter": 1.5, "slope_cm-1_per_GPa": 6.2, "kinetic_energy_and_motion": "S 82%, Ga 18%; stretches Ga–S"}, {"frequency_cm-1": 361, "symmetry": "B2", "allowed_in": "Raman and infrared", "gruneisen_parameter": 1.47, "slope_cm-1_per_GPa": 6.2, "kinetic_energy_and_motion": "S 83%, Ga 16%; stretches Ga–S"}], "other_modes_as_cm-1_and_gruneisen_parameter": [[107, 1.4], [198, 1.06], [297, 1.67], [350, 1.29], [355, 1.56]], "bulk_modulus_GPa": 86, "percent_change_of_axes_for_1_percent_of_volume": {"a": 0.35, "c": 0.31}}, "measured": ["The measured highest zone-centre phonon that isn't an LO mode is 372 cm⁻¹, a mean of published values (quoted by Romero et al., arXiv:1102.0819, 2011).", "A measured frequency includes anharmonicity, which a harmonic one leaves out, and a mode that the measurement doesn't see can lie higher.", "Measured: bulk modulus 97 GPa.", "Measured: bulk modulus 96 GPa (gallite, isothermal, static compression)."], "structure": {"cell": {"a": 5.319, "c": 10.513}, "sites": [["Cu", "4a", 0, 0, 0], ["Ga", "4b", 0, 0, 0.5], ["S", "8d", 0.2501, 0.25, 0.125]], "relaxed_in": "r²SCAN", "starting_structure": "a measured one from the Crystallography Open Database"}, "ground_state": {"method": "r²SCAN", "program": "dft", "energy_above_hull_meV_per_atom": 0, "magnetic_order": "none"}, "notes_on_the_results": {"notes": ["A separate calculation of its harmonic spectrum, by frozen waves, found no imaginary mode at its own wavevectors."]}, "run_times": {"this_property": ["r²SCAN relaxation in a fixed cell, 5 runs (8 atoms, 245 k-points): from 17 s (2 steps) to 46 s (1 step) on 4 vCPUs, summing to 2.6 min.", "r²SCAN DFPT Γ-point phonons with their ground state, 3 runs (8 atoms, 147 k-points): 58 s to 2.3 min each on 16 vCPUs, summing to 4.4 min.", "Together these used 81 vCPU-minutes."]}}